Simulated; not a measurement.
{"formula": "YbSbI6", "space_group": "C2", "property": "electric field gradients and quadrupole couplings", "method": {"name": "r²SCAN+rVV10", "program": "dft", "known_error": "In our tests on 74 crystals, none a known magnet or with a U, 83 quadrupole couplings lay typically 10% from the measured ones, but small ones can be far off, and in four salts with nearly degenerate d orbitals Fe's Mössbauer splittings were mostly 1.6 to 3 times too large."}, "notes": ["The gradients are for atoms at rest. Vzz is the tensor's principal value of largest size. A coupling is the size of eQVzz/h, for the isotope's tabulated quadrupole moment Q (Stone, IAEA, INDC(NDS)-0833, 2021). A site's number counts its element's sites in the structure's order.", "Spin–orbit coupling is left out, which can move the gradients at and beside Yb, Sb and I. In our tests it moved some heavy elements' by next to nothing, and Bi's in Bi₂Se₃ by over half.", "The gradients are those of the magnetic state, whose order, uneven filling of the orbitals or slight distortion can give a site a gradient or an asymmetry that the structure's symmetry forbids. Where it makes a site's atoms differ, the largest is given. An NQR line leaves out the hyperfine field of that order, which would split it.", "The remaining notes are on the crystal's structure and ground state.", "r²SCAN binds trivalent Yb too weakly, by about 0.6 eV for each Yb atom beyond its usual error, and divalent YbCl₂ by 0.4, in our tests against measurement. It also puts Yb's filled 4f levels too high, which narrows the gap of a compound of divalent Yb or closes it.", "r²SCAN+rVV10 can give a metal moments that are too large, or that the real one lacks, and can choose the wrong order."], "caution": "Some of these results are doubtful; see the notes after them.", "structure": {"cell": {"a": 7.411, "b": 12.908, "c": 7.34, "beta": 110.04}, "sites": [["Yb", "2a", 0, 0, 0], ["Sb", "2a", 0, 0.3324, 0], ["I", "4c", 0.2453, 0.1671, 0.2557], ["I", "4c", 0.2469, 0.3347, 0.7501], ["I", "4c", 0.2459, 0.9958, 0.7467]], "relaxed_in": "r²SCAN+rVV10", "starting_structure": "a guess, made by putting other elements into another crystal's structure, and relaxing or resizing it with learned potentials"}, "values": {"sites": {"Yb": {"Vzz_1e21_V_per_m2": null}, "Sb": {"Vzz_1e21_V_per_m2": -1.2, "asymmetry": 0.36, "isotope": "121Sb", "quadrupole_coupling_size_MHz": 15.7, "highest_NQR_line_MHz": 4.6}, "I1": {"Vzz_1e21_V_per_m2": 39.1, "asymmetry": 0.65, "Vzz_axis": "towards a neighbouring Sb", "isotope": "127I", "quadrupole_coupling_size_MHz": 651, "highest_NQR_line_MHz": 182}, "I2": {"Vzz_1e21_V_per_m2": 40.3, "asymmetry": 0.57, "Vzz_axis": "towards a neighbouring Sb", "isotope": "127I", "quadrupole_coupling_size_MHz": 671, "highest_NQR_line_MHz": 191}, "I3": {"Vzz_1e21_V_per_m2": 39.7, "asymmetry": 0.56, "Vzz_axis": "towards a neighbouring Sb", "isotope": "127I", "quadrupole_coupling_size_MHz": 661, "highest_NQR_line_MHz": 188}}}, "ground_state": {"method": "r²SCAN+rVV10", "program": "dft", "energy_above_hull_meV_per_atom": 1, "magnetic_order": "antiferromagnetic", "kind_of_order_is_decided_in_this_method": false}, "notes_on_the_results": {"notes": ["In 10²¹ V/m², Vzz comes out as +1.83 (asymmetry 0.49) at Yb. That isn't given as a value, since the f shell may be partly filled, and this calculation can't be relied on for which of its orbitals are filled.", "By Löwdin's projections, I1's p orbital along the axis of Vzz holds 1.54 electrons, and the two across it 1.83 each on average; I2's p orbital along the axis of Vzz holds 1.54 electrons, and the two across it 1.83 each on average; I3's p orbital along the axis of Vzz holds 1.54 electrons, and the two across it 1.83 each on average. These counts move charge from anions to cations, so they compare only between sites with like neighbours, and to about 0.03 electron. In our tests such counts followed large changes of a gradient, but not always those of about 10%.", "At Sb, a coarser mesh of k-points may change the gradient by up to a quarter, or by 0.04 × 10²¹ V/m² where it is small.", "The remaining notes are on the crystal's structure and ground state.", "The magnetic order is undecided, since the lowest states are too close to rank with confidence.", "With an open 4f shell on Yb, the crystal may really have a gap: in our tests r²SCAN left none in NaYbS₂, to which HSE06 gave 2.2 eV.", "Spin–orbit coupling takes the ground state's density of states at the Fermi level from 0.88 to 1.05 per eV per atom. So large a change may come from a sharp peak, and is then unreliable."]}, "run_times": {"this_property": ["r²SCAN+rVV10 single point with electric field gradients, 2 runs (16 atoms, spin-polarised): 8.4 min (144 k-points) and 11 min (288 k-points) on 16 vCPUs (Intel Xeon).", "r²SCAN+rVV10 single point (16 atoms, 160 k-points, spin-polarised): 8.9 min on 16 vCPUs (Intel Xeon).", "Together these used 7.5 vCPU-hours."]}}